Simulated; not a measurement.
{"formula": "TiVO4", "space_group": "Pm", "property": "band gap and magnetic moments under pressure", "method": {"name": "r²SCAN+U (U = 1.4 eV on Ti and 1 eV on V), from cells of slightly less and more volume with the shape and atoms relaxed, at 0 K", "program": "dft", "known_error": "In our tests of r²SCAN on nine mostly stiff crystals without moments, the gap's dE/d ln V was on average 1.0 eV from the measured one and its dE/dP 7 meV per GPa, though a soft crystal's error per GPa can be many times that, and those tests say nothing of a magnet's slopes."}, "notes": ["The remaining notes are on the crystal's structure and ground state.", "r²SCAN+U can choose the wrong magnetic order, or give one to a crystal that really has none.", "A U can give moments to a compound with one d electron that really has none, as it does the metal SrVO₃, and VO₂, whose ions really pair."], "caution": "The crystal's structure or ground state is in some doubt; see the notes after the results.", "values": {"gap_slope_with_pressure_meV_per_GPa": -26.1, "gap_slope_with_log_volume_eV": 4.37, "least_direct_gap_slope_with_log_volume_eV": 2.61, "log_moment_slope_with_log_volume": 0.46, "hydrostatic_bulk_modulus_GPa": 167}, "structure": {"cell": {"a": 3.694, "b": 3.829, "c": 19.156, "beta": 90.35}, "sites": [["Ti", "1a", 0, 0, 0], ["Ti", "1a", 0.0137, 0, 0.5], ["Ti", "1b", 0.484, 0.5, 0.25], ["Ti", "1b", 0.5078, 0.5, 0.75], ["V", "1a", 0.4507, 0, 0.8685], ["V", "1a", 0.5468, 0, 0.3685], ["V", "1b", 0.9428, 0.5, 0.1185], ["V", "1b", 0.9585, 0.5, 0.6185], ["O", "1a", 0.0041, 0, 0.3884], ["O", "1a", 0.0071, 0, 0.5994], ["O", "1a", 0.4975, 0, 0.7694], ["O", "1a", 0.4945, 0, 0.9737], ["O", "1a", 0.4953, 0, 0.2694], ["O", "1a", 0.5085, 0, 0.4737], ["O", "1a", 0.9944, 0, 0.8885], ["O", "1a", 0.9909, 0, 0.0994], ["O", "1b", 0.4866, 0.5, 0.1385], ["O", "1b", 0.4968, 0.5, 0.3494], ["O", "1b", 0.5022, 0.5, 0.6385], ["O", "1b", 0.4987, 0.5, 0.8494], ["O", "1b", 0.9896, 0.5, 0.0194], ["O", "1b", 0.9876, 0.5, 0.2237], ["O", "1b", 1.0034, 0.5, 0.5194], ["O", "1b", 1.0023, 0.5, 0.7237]], "relaxed_in": "r²SCAN+U (U = 1.4 eV on Ti and 1 eV on V)", "starting_structure": "a calculated one from the Alexandria database"}, "ground_state": {"method": "r²SCAN+U", "program": "dft", "energy_above_hull_meV_per_atom": 28, "band_gap_eV": 0.95, "magnetic_order": "ferromagnetic", "kind_of_order_is_decided_in_this_method": false}, "notes_on_the_results": {"notes": ["With 2% less and more volume (steps of 0.02 in ln V), and the shape and atoms relaxed, in the same magnetic order, the pressure changes by +3.49 and −3.21 GPa, which is a bulk modulus of 167 GPa. Each 1% of volume changes a by 0.13%, b by 0.27% and c by 0.60%, and the angles too.", "The r²SCAN+U gap changes by −87 meV when squeezed and by +88 meV when stretched, so dE/d ln V is 4.37 eV and dE/dP is −26.1 meV per GPa.", "The least direct gap changes by −50 meV when squeezed and by +54 meV when stretched, so its dE/d ln V is 2.61 eV and its dE/dP is −15.6 meV per GPa.", "The integral of the spin density's size, which is 0.21 μB per atom, changes by −0.89% when squeezed and by +0.94% when stretched, so d ln m/d ln V is 0.46. The net moment doesn't change.", "The remaining notes are on the crystal's structure and ground state.", "Another structure of this formula, one from Alexandria in space group C2/m, lies 23 meV per atom below the crystal.", "The magnetic order is undecided, since the lowest states are too close to rank with confidence."]}, "run_times": {"this_property": ["r²SCAN+U relaxation in a fixed cell, 7 runs (24 atoms, 144 k-points, spin-polarised): from 47 s (3 steps) to 3.0 min (8 steps) on 16 vCPUs (AMD EPYC), summing to 15 min.", "r²SCAN+U single point with band energies, 3 runs (24 atoms, 144 k-points, spin-polarised): from 24 s to 61 s (both of those: bands at 44 k-points) on 16 vCPUs (AMD EPYC), summing to 2.1 min.", "Together these used 4.5 vCPU-hours."]}}